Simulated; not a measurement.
{"formula": "TiSnF6", "space_group": "Fm-3m", "property": "band gap", "method": {"name": "HSE06, without phonons or spin–orbit coupling, but for the values that name the coupling", "program": "dft", "known_error": "We have no test on such crystals, and in our tests on other compounds of early transition metals HSE06 was usually wider than the measured gap, mostly an edge of absorption, by 0.4 to 1.0 eV."}, "notes": ["The change that spin–orbit coupling makes to the gap is from HSE06 made self-consistent with it."], "caution": "The crystal's structure or ground state is in some doubt; see the notes after the results.", "values": {"band_gap_eV": 3.92, "gap_type": "direct", "valence_top_at": "L", "conduction_bottom_at": "L", "least_direct_gap_eV": 3.92, "band_gap_with_spin_orbit_eV": 3.91, "least_direct_gap_with_spin_orbit_eV": 3.91}, "structure": {"cell": {"a": 8.523}, "sites": [["Ti", "4a", 0, 0, 0], ["Sn", "4b", 0.5, 0.5, 0.5], ["F", "24e", 0.22, 0, 0]], "relaxed_in": "r²SCAN", "starting_structure": "a calculated one, made by putting other elements into a structure from the Materials Project or the Crystallography Open Database and relaxing it with the learned potential PET-OMat"}, "ground_state": {"method": "r²SCAN", "program": "dft", "energy_above_hull_meV_per_atom": 49, "band_gap_eV": 2.79, "band_gap_with_spin_orbit_eV": 2.78, "magnetic_order": "none"}, "notes_on_the_results": {"notes": ["The remaining notes are on the crystal's structure and ground state.", "The crystal lies 49 meV per atom above another structure of this formula, one from our own calculations in space group P-1."]}, "run_times": {"this_property": ["HSE06 single point (8 atoms, 4×4×4 k-mesh): 8 s on 16 vCPUs (AMD EPYC).", "HSE06 single point with band energies (8 atoms, 3×3×3 k-mesh, bands at 1 k-point): 11 s on 16 vCPUs (AMD EPYC).", "HSE06+SOC single point with band energies (8 atoms, 3×3×3 k-mesh, bands at 1 k-point): 42 s on 16 vCPUs (AMD EPYC).", "Together these used 16 vCPU-minutes."]}}